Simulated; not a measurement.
{"formula": "MgCoRh2N", "space_group": "P4/mmm", "property": "band gap", "method": {"name": "HSE06, without phonons or spin–orbit coupling", "program": "dft", "known_error": "In our tests HSE06 left no gap in two magnets that are measured to have one of about 1 eV or more."}, "notes": ["The calculation keeps the crystal's symmetry, so it could miss a gap that needs orbitals or charges to order, or atoms to pair.", "Spin–orbit coupling, which is left out, can open a gap in a partly filled 4d or 5d shell.", "The remaining notes are on the crystal's structure and ground state.", "r²SCAN can give a metal moments that are too large, or that the real one lacks, and can choose the wrong order."], "caution": "Some of these results are doubtful; see the notes after them.", "structure": {"cell": {"a": 4.089, "c": 3.721}, "sites": [["Mg", "1a", 0, 0, 0], ["Co", "1c", 0.5, 0.5, 0], ["Rh", "2e", 0, 0.5, 0.5], ["N", "1d", 0.5, 0.5, 0.5]], "relaxed_in": "r²SCAN", "starting_structure": "a calculated one from the Alexandria database"}, "values": {"band_gap_eV": 0.0}, "ground_state": {"method": "r²SCAN", "program": "dft", "energy_above_hull_meV_per_atom": 144, "band_gap_eV": 0.0, "magnetic_order": "antiferromagnetic", "kind_of_order_is_decided_in_this_method": false}, "notes_on_the_results": {"notes": ["HSE06's state is the lower of two that were found with the d or f orbitals filled differently, by 13 meV per atom.", "The remaining notes are on the crystal's structure and ground state.", "The magnetic order is undecided, since the lowest states are too close to rank with confidence.", "In its magnetic order, a distortion strains the crystal by up to 0.3%, which is averaged out in the structure that is given."]}, "run_times": {"this_property": ["HSE06 single point with band energies (10 atoms, 120 k-points, bands at 11 k-points, spin-polarised): 18 min on 16 vCPUs (AMD EPYC).", "PBEsol+U single point, 4 runs (10 atoms, 24 k-points, spin-polarised): 4 to 12 s each on 4 vCPUs (AMD EPYC), summing to 26 s.", "PBEsol+U search for the lowest filling of the orbitals (10 atoms, 24 k-points, spin-polarised, light settings): 2.6 min on 4 vCPUs (AMD EPYC).", "HSE06 single point with band energies (10 atoms, 120 k-points, bands at 11 k-points, spin-polarised): 62 s on 16 vCPUs (AMD EPYC).", "Together these used 5.3 vCPU-hours."]}}